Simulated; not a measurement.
{"formula": "Hg3Te2Cl2", "space_group": "I2_13", "property": "band gap under pressure", "method": {"name": "r²SCAN+rVV10, from cells of slightly less and more volume with the shape and atoms relaxed, at 0 K", "program": "dft", "known_error": "In our tests of r²SCAN on nine mostly stiff crystals without moments, the gap's dE/d ln V was on average 1.0 eV from the measured one and its dE/dP 7 meV per GPa, though a soft crystal's error per GPa can be many times that."}, "notes": ["The slopes leave out spin–orbit coupling, which can change them.", "The remaining notes are on the crystal's structure and ground state.", "The gap in r²SCAN+rVV10 is typically 20 to 30% too narrow, by our tests."], "structure": {"cell": {"a": 9.312}, "sites": [["Hg", "12b", 0.3129, 0, 0.25], ["Te", "8a", 0.2861, 0.2861, 0.2861], ["Cl", "8a", 0.0272, 0.0272, 0.0272]], "relaxed_in": "r²SCAN+rVV10", "starting_structure": "a measured one from the Crystallography Open Database"}, "values": {"gap_slope_with_pressure_meV_per_GPa": -118, "gap_slope_with_log_volume_eV": 2.93, "least_direct_gap_slope_with_log_volume_eV": 2.39, "hydrostatic_bulk_modulus_GPa": 24.9}, "ground_state": {"method": "r²SCAN+rVV10", "program": "dft", "energy_above_hull_meV_per_atom": 0, "band_gap_eV": 2.09, "band_gap_with_spin_orbit_eV": 2.05, "magnetic_order": "none"}, "notes_on_the_results": {"notes": ["With 2% less and more volume (steps of 0.02 in ln V), and the shape and atoms relaxed, the pressure changes by +0.52 and −0.47 GPa, which is a bulk modulus of 24.9 GPa.", "The r²SCAN+rVV10 gap changes by −57 meV when squeezed and by +61 meV when stretched, so dE/d ln V is 2.93 eV and dE/dP is −117.8 meV per GPa.", "The least direct gap changes by −46 meV when squeezed and by +49 meV when stretched, so its dE/d ln V is 2.39 eV and its dE/dP is −95.9 meV per GPa.", "The remaining notes are on the crystal's structure and ground state.", "An estimate puts this formula's other structure higher. It rests on a stored DFT result in the DFT code's r²SCAN, shifted by a fit to the scale of the DFT code's r²SCAN+rVV10. Only the shift depends on a structure that a learned potential relaxed."]}, "run_times": {"this_property": ["r²SCAN+rVV10 relaxation in a fixed cell, 3 runs (14 atoms, 5×5×5 k-mesh): from 16 s (3 steps) to 27 s (6 steps) on 16 vCPUs (AMD EPYC), summing to 66 s.", "r²SCAN+rVV10 single point with band energies, 3 runs (14 atoms, 3×3×3 k-mesh, bands at 10 k-points): 20 to 28 s each on 4 vCPUs, summing to 69 s.", "Together these used 22 vCPU-minutes."]}}